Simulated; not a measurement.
{"formula": "BaS", "space_group": "Fm-3m", "property": "Seebeck coefficient against doping and temperature", "of": {"carriers": "holes"}, "method": {"name": "Boltzmann equation at a constant relaxation time, on r²SCAN's bands with spin–orbit coupling and without rVV10", "program": "The DFT code and BoltzTraP2 26.3.1"}, "notes": ["BoltzTraP2 interpolated the bands from 147 k-points that symmetry leaves distinct, and misses further points near the edges by about 1 meV.", "Each mass is that of one parabolic band with as many holes and the same conductivity or Seebeck coefficient.", "While one sign of carrier conducts, the coefficient depends on how the relaxation time changes with energy, and not on its length. The second set of values has scattering in proportion to the density of states, which in doped crystals missed measurements by more, nearly always falling short, and sometimes had the wrong sign.", "Doping only moves the Fermi level in the static crystal's bands, which is crude at 10²¹ per cm³. Phonon drag and polarons are left out, and whether the crystal can be so doped or so heated isn't calculated.", "The remaining notes are on the crystal's structure and ground state.", "The gap in r²SCAN+rVV10 is typically 20 to 30% too narrow, by our tests."], "caution": "Some of these results are doubtful; see the notes after them.", "structure": {"cell": {"a": 6.392}, "sites": [["Ba", "4a", 0, 0, 0], ["S", "4b", 0.5, 0.5, 0.5]], "relaxed_in": "r²SCAN+rVV10", "starting_structure": "a measured one from the Crystallography Open Database"}, "values": {"net_doping_per_cm3": [1e+18, 1e+19, 1e+20, 1e+21], "seebeck_coefficient_microvolt_per_K": {"300 K": [624, 429, 251, 126], "600 K": [776, 578, 383, 207], "900 K": [843, 645, 448, 258]}, "seebeck_coefficient_with_scattering_by_density_of_states_microvolt_per_K": {"300 K": [510, 314, 135, 51], "600 K": [648, 451, 259, 111], "900 K": [734, 536, 341, 167]}, "conductivity_over_relaxation_time_1e18_per_ohm_m_s": {"300 K": [0.028, 0.28, 2.7, 25], "600 K": [0.024, 0.24, 2.4, 23], "900 K": [0.022, 0.22, 2.2, 21]}, "fermi_level_below_the_valence_band_top_eV": {"300 K": [-0.11, -0.05, 0.02, 0.11], "600 K": [-0.3, -0.19, -0.06, 0.08], "900 K": [-0.53, -0.35, -0.17, 0.02]}, "conductivity_mass_in_electron_masses": {"300 K": [1.0, 1.0, 1.0, 1.1], "600 K": [1.2, 1.2, 1.2, 1.2], "900 K": [1.3, 1.3, 1.3, 1.3]}, "seebeck_mass_in_electron_masses": {"300 K": [2.8, 2.8, 3.2, 4.8], "600 K": [4.5, 4.5, 4.6, 5.1], "900 K": [5.0, 5.0, 5.0, 5.2]}, "highest_power_factor_over_relaxation_time_1e10_W_per_m_K2_s": {"300 K": 39, "600 K": 98, "900 K": 140}, "doping_at_that_power_factor_per_cm3": {"300 K": 1e+21, "600 K": 1e+21, "900 K": 1e+21}, "seebeck_coefficient_at_that_power_factor_microvolt_per_K": {"300 K": 126, "600 K": 207, "900 K": 258}, "gap_of_these_bands_eV": 2.51}, "ground_state": {"method": "r²SCAN+rVV10", "program": "dft", "energy_above_hull_meV_per_atom": 0, "magnetic_order": "none"}, "notes_on_the_results": {"notes": ["The bands have a gap of 2.51 eV, against a gap of 2.56 eV without spin–orbit coupling.", "Within 0.3 eV of their top, the valence bands have maxima at Γ (one valley, shared by 2 bands), at X (3 valleys, 0.07 eV lower), at Γ (one valley, 0.13 eV lower) and at X (3 valleys, 0.21 eV lower). Valleys with a barrier of under 15 meV between them count as one.", "The highest power factor is sought among the dopings of 10¹⁷ to 10²¹ per cm³ that give the coefficient the carriers' own sign, and leave the Fermi level within 0.5 eV of the gap. At 300, 600 and 900 K it is still rising at one of those limits."], "on_the_method": {"known_error": "In our only tests with gaps over 1 eV in r²SCAN, on three oxides and TiCoSb, whose gaps reach 2.2 eV, it fell short of all 14 measured coefficients, typically by a third."}}, "run_times": {"this_property": ["r²SCAN single point, 2 runs (2 atoms): 4 s (5×5×5 k-mesh) and 4 s (8×8×8 k-mesh) on 4 vCPUs (AMD EPYC).", "r²SCAN single point with band energies, 3 runs (2 atoms, 5×5×5 k-mesh): from 3 s (bands at 6 k-points) to 5 s (bands at 47 k-points) on 4 vCPUs (AMD EPYC), summing to 12 s.", "r²SCAN+SOC single point with band energies, 3 runs (2 atoms, 5×5×5 k-mesh): from 4 s (bands at 29 k-points) to 7 s (bands at 81 k-points) on 4 vCPUs (AMD EPYC), summing to 17 s.", "BoltzTraP2, band interpolation and Boltzmann transport (2 atoms, 4 bands, 147 irreducible k-points): 6 s on 4 vCPUs (AMD EPYC).", "BoltzTraP2, band interpolation and search for valleys (2 atoms, 4 bands, 147 irreducible k-points): 4 s on 4 vCPUs (AMD EPYC).", "Together these used 3.1 vCPU-minutes."]}}